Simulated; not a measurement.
{"formula": "Cs2C2O4", "space_group": "P2_1/c", "property": "electronic permittivity and Born charges", "method": {"name": "HSE06 perturbation theory, with the ions held, on the structure from r²SCAN", "program": "dft", "known_error": "In our tests of HSE06 on 19 crystals without moments, the electronic permittivity was typically 2% from the measured one, and at worst 35% too low."}, "notes": ["The indices and the reflectance, at normal incidence, hold well below the gap and above the vibrations, and the polarisability is by Clausius and Mossotti's relation. A single permittivity is a mean over directions, and the single index and the reflectance follow from the mean electronic permittivity. The principal indices are listed lowest first, and the birefringence is their spread.", "Tensors have x along a and y in the plane of a and b, and a Born tensor is that of the atom at its site's listed position, with a row for each direction of the field. An element's sites are numbered in the structure's order.", "The structure's stability wasn't tested in HSE06.", "The remaining notes are on the crystal's structure and ground state.", "The gap in r²SCAN is typically 20 to 30% too narrow, by our tests."], "caution": "The crystal's structure or ground state is in some doubt; see the notes after the results.", "values": {"electronic_permittivity": 2.39, "refractive_index": 1.55, "principal_refractive_indices": [1.536, 1.547, 1.559], "birefringence": 0.023, "reflectance_below_the_gap": 0.046, "electronic_polarisability_Å3_per_formula_unit": 11.7, "electronic_permittivity_tensor": [[2.43, 0, -0.01], [0, 2.36, 0], [-0.01, 0, 2.39]], "born_charges_e": [{"site": "Cs1", "mean": 1.38, "tensor": [[1.37, -0.02, -0.02], [-0.01, 1.4, 0.06], [0, 0.03, 1.36]]}, {"site": "Cs2", "mean": 1.34, "tensor": [[1.29, 0.04, 0.06], [0.04, 1.32, 0.03], [0.04, 0.03, 1.41]]}, {"site": "C1", "mean": 1.45, "tensor": [[1.49, -0.88, -0.43], [-0.87, 2.28, -0.5], [-0.45, -0.41, 0.59]]}, {"site": "C2", "mean": 1.46, "tensor": [[1.63, 0.71, 0.72], [0.69, 0.45, 0.19], [0.71, 0.22, 2.3]]}, {"site": "O1", "mean": -1.42, "tensor": [[-1.77, 0.52, 0.36], [0.69, -1.48, -0.07], [0.24, -0.02, -1.01]]}, {"site": "O2", "mean": -1.42, "tensor": [[-1.09, -0.34, 0.02], [-0.13, -2.08, -0.5], [0.13, -0.33, -1.08]]}, {"site": "O3", "mean": -1.37, "tensor": [[-1.05, -0.13, -0.37], [-0.14, -0.81, -0.08], [-0.1, 0, -2.24]]}, {"site": "O4", "mean": -1.43, "tensor": [[-1.88, 0.49, -0.35], [0.43, -1.08, 0.09], [-0.57, 0.26, -1.33]]}]}, "structure": {"cell": {"a": 6.587, "b": 10.968, "c": 8.641, "beta": 97.28}, "sites": [["Cs", "4e", 0.2144, 0.2018, 0.0177], ["Cs", "4e", 0.2693, 0.5894, 0.1663], ["C", "4e", 0.1894, 0.5563, 0.7754], ["C", "4e", 0.3343, 0.6085, 0.6671], ["O", "4e", 0.046, 0.625, 0.8052], ["O", "4e", 0.2262, 0.0494, 0.3297], ["O", "4e", 0.2768, 0.6072, 0.5227], ["O", "4e", 0.5002, 0.152, 0.7657]], "relaxed_in": "r²SCAN", "starting_structure": "a measured one from the Crystallography Open Database"}, "ground_state": {"method": "r²SCAN", "program": "dft", "energy_above_hull_meV_per_atom": 19, "magnetic_order": "none"}, "notes_on_the_results": {"notes": ["The remaining notes are on the crystal's structure and ground state.", "Only estimates put some other structures of this formula higher, so one may still be lower. They rest partly on a stored DFT result in the DFT code's r²SCAN+rVV10, shifted by a fit to the scale of the DFT code's r²SCAN, and partly on a structure that a learned potential relaxed, and DFT didn't."]}, "run_times": {"this_property": ["HSE06 single point (32 atoms, 6 k-points): 10 s on 16 vCPUs (AMD EPYC).", "HSE06 DFPT permittivity and Born charges with their ground state (32 atoms, 6 k-points, further k-points of its own for the field's response): 2.0 min on 32 vCPUs (Intel Xeon).", "Together these used 66 vCPU-minutes."]}}